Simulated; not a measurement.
{"formula": "LiInMo3O8", "space_group": "P3m1", "property": "point defect", "of": {"defect": "O vacancy", "site": ["O", "3d", 0.1587, 0.8413, 0.7795]}, "method": {"name": "DD-RSH-CAM supercell at one k-point, with the atoms held where r²SCAN left them after a search in PBEsol, and corrected for its size, with a higher spin's energy counted from its closed shell's by a second code", "program": "VASP 6.6.1, with our DFT code for the band gap and the permittivities, our DFT code for the energy of a higher spin against its closed shell, and pydefect 0.10.1 for the correction", "known_error": "Seven anion vacancies' levels were 0.2 eV from measured ones on average. None of those checks against measurement had a state whose energy was counted from its closed shell's by a second code, as one is here."}, "notes": ["The remaining notes are on the crystal's structure and ground state.", "The gap in r²SCAN is typically 20 to 30% too narrow, by our tests."], "caution": "Some of these results are doubtful; see the notes after them.", "structure": {"cell": {"a": 5.737, "c": 5.02}, "sites": [["Li", "1a", 0, 0, 0], ["In", "1b", "1/3", "2/3", 0.0331], ["Mo", "3d", 0.813, 0.187, 0.555], ["O", "1a", 0, 0, 0.3604], ["O", "1c", "2/3", "1/3", 0.8352], ["O", "3d", 0.1587, 0.8413, 0.7795], ["O", "3d", 0.5007, 0.4993, 0.3174]], "relaxed_in": "r²SCAN", "starting_structure": "a calculated one from the Materials Project"}, "values": {"host_band_gap_eV": 3.14, "stable_charges": [2, 1, 0, -1, -2], "transition_levels": [{"charges": "+2/+1", "above_valence_band_eV": 1.36, "below_conduction_band_eV": 1.78}, {"charges": "+1/0", "above_valence_band_eV": 1.46, "below_conduction_band_eV": 1.68}, {"charges": "0/-1", "above_valence_band_eV": 2.42, "below_conduction_band_eV": 0.72}, {"charges": "-1/-2", "above_valence_band_eV": 2.46, "below_conduction_band_eV": 0.68}]}, "ground_state": {"method": "r²SCAN", "program": "our DFT code", "energy_above_hull_meV_per_atom": 0, "magnetic_order": "none"}, "notes_on_the_results": {"notes": ["Charges from +2 to −2 were calculated, in a supercell of 78 atoms whose images lie 9.9 Å apart. There, at one mean-value k-point, away from Γ, VASP relaxed twelve defect structures with PBEsol, and then, with r²SCAN, the best at each charge that the defect held. A relaxation stops, often at its first step in the second functional, once it is predicted to gain under 4 meV more in the first or 8 meV in the second, and that gain is counted. One that runs out of steps may have up to 50 meV left. The size correction (after Kumagai and Oba) uses a static permittivity of 8.5 to 16.1 by axis. Of three sites it is on the one that is lowest at a charge of +2, by 0.47 and 0.50 eV in PBEsol. Its other charges were started only there, and on another site its levels may differ. Of the four sites that O has, only three were calculated.", "VASP then ran DD-RSH-CAM on five of the defect's structures and on the perfect cell, with the atoms held. Those are the states that were stable in r²SCAN or might become so, and the hybrid hasn't tested any other charge. The valence-band top is the perfect cell's highest level, moved by r²SCAN's step from its k-point to the true top, and the gap of 3.1 eV is DD-RSH-CAM's by our DFT code. DD-RSH-CAM's share of exact exchange falls from 100% at short range to 16% at long range, which is the inverse of the crystal's electronic permittivity, and is half way between at 0.3 Å. Where a band edge is made of d levels whose shell isn't full, DD-RSH-CAM's gap can be far too wide: by 1 to 3 eV in the monoxides from MnO to NiO (Liu et al., 2020, J. Phys.: Condens. Matter 32, 015502). In our tests it is 0.7 eV too wide in TiO₂, whose shell is empty, and in LiCoO₂, whose cobalt has no moment, it is 6.5 eV where HSE06 gives 4.2.", "As the Fermi level rises through the gap, the defect's charge goes from +2 to +1, then 0, then −1, then −2. (+2/+1) lies 1.36 eV above the valence-band top and 1.78 eV below the conduction-band bottom. (+1/0) lies 1.46 eV above the valence-band top and 1.68 eV below the conduction-band bottom. (0/−1) lies 2.42 eV above the valence-band top and 0.72 eV below the conduction-band bottom. (−1/−2) lies 2.46 eV above the valence-band top and 0.68 eV below the conduction-band bottom.", "At a charge of +2, one Li atom nearby moves 1.0 Å away from the site, and then has 3 O at 1.82 to 1.91 Å. At a charge of +1, with one unpaired electron and 54% of the atoms' spin on two Mo and one In, its nearest Li (at first 1.93 Å away) moves about 0.15 Å outwards, its 2 nearest Mo (at first 2.07 Å away) move about 0.1 Å outwards, and its nearest In (at first 2.15 Å away) moves by under 0.05 Å on average. At a charge of 0, its nearest Li (at first 1.93 Å away) moves about 0.1 Å outwards, its 2 nearest Mo (at first 2.07 Å away) move by under 0.05 Å on average, and its nearest In (at first 2.15 Å away) moves about 0.5 Å inwards. At a charge of −1, with one unpaired electron and 62% of the atoms' spin on one Mo, its nearest Li (at first 1.93 Å away) moves about 0.15 Å outwards, its 2 nearest Mo (at first 2.07 Å away) move by under 0.05 Å on average, and its nearest In (at first 2.15 Å away) moves about 0.55 Å inwards. At a charge of −2, with two unpaired electrons and 67% of the atoms' spin on two Mo, its nearest Li (at first 1.93 Å away) moves about 0.15 Å outwards, its 2 nearest Mo (at first 2.07 Å away) move about 0.05 Å inwards, and its nearest In (at first 2.15 Å away) moves about 0.65 Å inwards.", "Where a closed shell's last filled and first empty orbitals lay close in energy and were at least partly localised, our DFT code relaxed it in r²SCAN both without spin and as a triplet. For the charge of −2, where they lay 0.09 eV apart, the triplet was then relaxed in VASP too, and there it lies 0.17 eV lower than the closed shell, and so takes its place. Our DFT code then ran DD-RSH-CAM on both spins, each held at its own structure in r²SCAN. The higher spin's energy is VASP's for the closed shell plus our DFT code's difference, and its atoms' spins are our DFT code's, by Hirshfeld's partition. In DD-RSH-CAM the triplet at −2 is 1.07 eV lower than the closed shell, and takes its place. No state with opposed spins and no net moment was sought.", "At a charge of −1, DD-RSH-CAM leaves a force of 1.1 eV/Å, net of any in the perfect cell, on an atom, so that state might gain up to some tenths of an eV by relaxing.", "Each charge's spin was chosen at a k-point that splits degenerate levels, and in PBEsol unless another came close there or a triplet was run as above, so a higher one may be the true one. Only the nearest neighbours are listed, so longer bonds may be left out.", "The charges +1 and −1 are stable by 0.05 eV at most, which is within this method's error, so they may not all be stable. In the study in r²SCAN, the last electron at a charge of −2 is bound hardly more deeply, if at all, than one that traps itself in the perfect crystal, which gains 0.31 eV with its self-interaction avoided. So it may belong or pass to the host, and that charge may not be stable."]}, "run_times": {"this_property": ["Our DFT code, r²SCAN DFPT permittivity and Born charges with their ground state (13 atoms, 150 k-points, further k-points of its own for the field's response): 9 s on 16 vCPUs (Intel Xeon).", "Our DFT code, RPA@r²SCAN dielectric matrix at one q-point with its ground state (13 atoms, 9 k-points, 1,284 empty bands, 150 eV screening cutoff): 50 s on 16 vCPUs (Intel Xeon).", "Our DFT code, DD-RSH-CAM single point (13 atoms, 80 k-points): 41 s on 16 vCPUs (Intel Xeon).", "Our DFT code, DD-RSH-CAM's screened stand-in single point with band energies (13 atoms, 80 k-points, bands at 2 k-points): 89 s on 16 vCPUs (Intel Xeon).", "Our DFT code, r²SCAN single point (13 atoms, 80 k-points): 7 s on 4 vCPUs (Intel Xeon).", "Our DFT code, HSE06 single point with band energies (13 atoms, 80 k-points, bands at 2 k-points): 38 s on 16 vCPUs (Intel Xeon).", "Our DFT code, r²SCAN single point with band energies (13 atoms, 150 k-points, bands at 4 k-points): 11 s on 4 vCPUs (Intel Xeon).", "Our DFT code, r²SCAN DFPT Γ-point phonons, permittivity and Born charges with their ground state (13 atoms, 150 k-points, further k-points of its own for the field's response): 49 s on 16 vCPUs (Intel Xeon).", "pydefect, finite-size charge corrections, 21 runs: 2 to 3 s each on 4 vCPUs, summing to 50 s.", "Our DFT code, r²SCAN relaxation of a supercell's atoms, to compare its spins, 2 runs (77 atoms, 1 k-point, 3 steps): 2.8 min and 6.6 min (spin-polarised) on 4 vCPUs (Intel Xeon).", "Our DFT code, DD-RSH-CAM single point of a supercell, to compare its spins, 2 runs (77 atoms, 1 k-point): 3.7 min and 8.2 min (spin-polarised) on 4 vCPUs (Intel Xeon).", "Its runs, timed or not, include those on the perfect crystal, and the semilocal search for the defect's structures."]}}